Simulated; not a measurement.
{"formula": "Zn5TeSe4", "space_group": "I-4m2", "property": "orbital make-up of the electronic states", "method": {"name": "r²SCAN, with Löwdin's projections of the states", "program": "our DFT code", "known_error": "In our tests on 61 crystals, our DFT code and VASP agreed within 0.05 eV on a centre and 1 point on a share nine times in ten, but another choice of orbitals often changes a share by 10 to 60% of itself, and typically moves a centre by 0.1 eV, or by 0.3 for an early metal's d and 0.7 for a metal's p."}, "notes": ["Our DFT code projects the states on free atoms' orbitals, made orthogonal by Löwdin's method, and our own script averages over energy, so counts and shares are approximate.", "A shell's centre is the mean energy of the middle 80% of its filled states, over all its element's atoms, and its marks are the means around their 10% and 90% points. Its count includes its share of the bonds, so a formally empty shell has one too.", "In our tests against measurement (in arXiv:1505.05245 and arXiv:2007.11150), r²SCAN put the d states of Zn and Cd 1.6 to 3.2 eV too high.", "Energies are from the valence-band top, and states are counted down to −17 eV. A shell may have gaps between its marks, so its centre is a mean and needn't be a level. Weight in a distant band can pull a mark far out, and the centre too.", "The shares of the highest filled and the lowest empty state are means over any states that are degenerate with them. Those within 0.3 eV can differ, since a flatter band nearby can outweigh that state.", "These states are calculated without spin–orbit coupling, which would split Se 4p and Te 5p.", "The remaining notes are on the crystal's structure and ground state.", "The gap in r²SCAN is typically 20 to 30% too narrow, by our tests.", "With spin–orbit coupling a gap in r²SCAN is usually too narrow, so it needn't be nearer the real one than the gap without."], "caution": "Some of these results are doubtful; see the notes after them.", "structure": {"cell": {"a": 4.078, "c": 28.681}, "sites": [["Zn", "2a", 0, 0, 0], ["Zn", "4e", 0, 0, 0.1937], ["Zn", "4e", 0, 0, 0.4033], ["Te", "2c", 0, 0.5, 0.25], ["Se", "4f", 0, 0.5, 0.0483], ["Se", "4f", 0, 0.5, 0.6451]], "relaxed_in": "r²SCAN", "starting_structure": "a calculated one from the Materials Project"}, "values": {"filled_shells": {"Zn 3d": {"electrons_per_atom": 10.0, "centre_eV": -6.7, "lower_mark_eV": -6.9, "upper_mark_eV": -6.3}, "Te 5s": {"electrons_per_atom": 1.9, "centre_eV": -10.97, "lower_mark_eV": -11.3, "upper_mark_eV": -7.3}, "Te 5p": {"electrons_per_atom": 5.1, "centre_eV": -2.19, "lower_mark_eV": -5.2, "upper_mark_eV": -0.4}, "Se 4p": {"electrons_per_atom": 5.2, "centre_eV": -2.76, "lower_mark_eV": -5.6, "upper_mark_eV": -1.1}}, "shares_within_0.3_eV_of_the_valence_band_top_percent": {"Te 5p": 65, "Se 4p": 26, "Zn 3d": 5, "the rest": 4}, "shares_within_0.3_eV_of_the_conduction_band_bottom_percent": {"Se 4p": 6, "Te 5s": 5, "Te 5p": 2, "the rest": 87}, "shares_of_the_highest_filled_state_percent": {"Te 5p": 55, "Se 4p": 37, "Zn 3d": 5, "the rest": 3}, "shares_of_the_lowest_empty_state_percent": {"Te 5s": 6, "the rest": 94}}, "ground_state": {"method": "r²SCAN", "program": "our DFT code", "energy_above_hull_meV_per_atom": 15, "magnetic_order": "none"}, "notes_on_the_results": {"notes": ["The rest of the states lies in shells that aren't named, such as most elements' outer s, or in no orbital, as between the atoms. At the conduction-band bottom it is so large that the named shells are a poor description. Most metals' empty p shells aren't projected on, so their neighbours' counts and shares take in part of that weight."]}, "run_times": {"this_property": ["Our DFT code, r²SCAN single point with density of states (10 atoms, 6×6×6 k-mesh, 14×14×14 k-mesh for the density of states): 36 s on 16 vCPUs (AMD EPYC)."]}}